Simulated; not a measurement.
{"formula": "LaMg8Ni4", "space_group": "I4/mmm", "property": "optical response and colour of a metal", "method": {"name": "r²SCAN", "program": "dft", "known_error": "In our tests on 21 metals, its reflectance near 633 nm missed the measured one by 4 percentage points in the median, but by 19 to 28 in copper, TiN and AuAl₂, and in an earlier test by 38 in VN."}, "notes": ["The spectrum is that of independent particles, without local fields or spin–orbit coupling. The free electrons' damping isn't calculated, but taken as 0.1 eV. The transitions between bands are smeared by 0.1 eV, and their lifetimes, which would smooth peaks and dips, are left out.", "A reflectance is a flat surface's at normal incidence, and the colour is that of its mirror reflection in daylight. They and ε are means over polarisations. The film is free-standing and has that mean ε, and the sunlight is AM1.5G. The sphere is far smaller than the wavelength, and a value for a range is a mean over photon energy. The dip is the lowest clear local minimum from 390 to 750 nm, and its place is only rough.", "r²SCAN misplaces the f levels of La, so the transitions from or to them are unreliable.", "The lowest plasmon is taken as the first energy at which ε₁ rises through zero with an ε₂ under 2, or under 5 if that zero is sharp. The strongest peak of energy loss can lie far higher. Over 8 eV ε₁ often grazes zero, so the plasmon can be many eV wide, and another zero could have counted. Its energy hasn't been tested against measurement."], "structure": {"cell": {"a": 9.313, "c": 5.376}, "sites": [["La", "2a", 0, 0, 0], ["Mg", "8i", 0.3392, 0, 0], ["Mg", "8j", 0.2778, 0.5, 0], ["Ni", "8f", 0.25, 0.25, 0.25]], "relaxed_in": "r²SCAN", "starting_structure": "a calculated one from the Alexandria database"}, "values": {"unscreened_plasma_energy_of_free_electrons_eV": 3.29, "least_unscreened_plasma_energy_over_polarisations_eV": 2.78, "polarisation_of_plasmon_and_onset": "across c", "lowest_plasmon_eV": 12.05, "interband_onset_eV": null, "reflectance_percent": {"450 nm": 64, "550 nm": 57, "633 nm": 56, "650 nm": 57}, "permittivity_at_633_nm": {"ε1": -3.3, "ε2": 17}, "dip_in_reflectance": {"wavelength_nm": 610, "reflectance_percent": 54}, "interband_ε2": {"0.5 eV": 139, "0.75 eV": 66, "1 eV": 34, "1.25 eV": 23, "1.5 eV": 18, "2 eV": 17, "3 eV": 10, "5 eV": 4.4}, "plasmonic_quality_−ε1/ε2_at_633_nm": 0.2, "colour_CIELAB": {"L*": 80, "a*": 0, "b*": -6, "C*": 6}, "sunlight_absorbed_by_an_opaque_piece_percent": 34, "daylight_through_a_10_nm_film_percent": 23, "width_of_hyperbolic_range_eV": 0.0, "absorption_of_a_small_sphere_in_water_um2_per_um3": {"400 to 700 nm": 17, "700 to 1350 nm": 5.2}, "mean_interband_ε2_from_800_to_2500_nm": 47}, "ground_state": {"method": "r²SCAN", "program": "dft", "energy_above_hull_meV_per_atom": 72, "magnetic_order": "none"}, "notes_on_the_results": {"notes": ["The free electrons' plasma energy is 3.29 eV (3.5 across c and 2.8 along c). The plasmon is given for light polarised across c, where the crystal conducts best. With the transitions between bands, the lowest plasmon lies at 12.05 eV, where that polarisation's ε₁ rises through zero and ε₂, with the free electrons' part, is 0.53.", "For light polarised across c, the ε₂ of the transitions between bands is already over 1 at 0.3 eV, the lowest energy that is looked at, so no onset is given. A clear window, in which it stays under 1 just above the plasmon, is looked for only where the plasmon lies under 5 eV.", "The absorption of a small sphere of it in water has no strong, clear peak between 0.5 and 5 eV, but rises to 123 μm² per μm³ by 5 eV. The sphere's plasmon needs ε₁ near −3.5 and a small ε₂.", "From 1.78 eV to 1.91 eV, ε₁ is negative for one polarisation and positive for another. But to count as hyperbolic it has to be larger in size than ε₂ in both, and no such range is 0.05 eV wide. Within that stretch it comes nearest at 1.84 eV, where ε is −7.5 + 14i across c and 0.26 + 22i along c."]}, "run_times": {"this_property": ["r²SCAN single point with independent-particle optics (13 atoms, 256 k-points, 128-point k-mesh for the optics, 184 bands, k·p interpolation between the k-points): 2.5 min on 4 vCPUs (Intel Xeon)."]}}